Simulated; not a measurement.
{"series": "The hops that limit the travel of guests between the sites in fluorite-type CaF2, at the charge +1", "what_changes": "the guest", "about": "These values are gathered from the members' own records, and the series may have further members that aren't given here. A pair of members is compared in the methods that have both. The methods disagree on it if two put it in opposite orders, each by more than any stated margin, and it's otherwise too close to tell if one is within that margin. Signs are counted likewise. A percentage is null where the mean size is within the margin. Agreement between methods doesn't show that they're right.", "quantities": [{"quantity": "the migration volume, in Å³", "methods_and_checks": ["Plane-wave PAW DFT, from supercells' stresses, with each method on its own lattice. This kind missed its check against measurements. The main methods missed five measured migration volumes, all small, by 93% of their mean size on average. Only one was in a host with a gap, germanium, where r²SCAN has the right sign but over twice the size. No saddle's anisotropy was checked. A migration volume can depend on the supercell's size, mostly in oxides and Ge. In r²SCAN a larger supercell changed 13 of 77 migration volumes by over 10% and 0.5 Å³, with a median of 19% among those. Ten of them were among the 32 in oxides, and two among the five in Ge."], "members": [{"member": "an interstitial Ag", "r²SCAN": 11.0, "HSE06": 12.7, "PBEsol": 11.6}, {"member": "an interstitial Al", "note": "The atom that moves most is F.", "r²SCAN": 3.2, "HSE06": 3.3, "PBEsol": 3.5}, {"member": "an interstitial Au", "r²SCAN": 9.0, "HSE06": 10.2, "PBEsol": 9.3}, {"member": "an interstitial Br", "r²SCAN": -4.1, "HSE06": -2.7, "PBEsol": -4.3}, {"member": "an interstitial Cl", "r²SCAN": -3.7, "HSE06": -2.0, "PBEsol": -4.2}, {"member": "an interstitial Co", "r²SCAN": 14.3, "HSE06": 15.3, "PBEsol": 14.1}, {"member": "an interstitial Cr", "r²SCAN": 12.9, "HSE06": 14.8, "PBEsol": 12.9}, {"member": "an interstitial Cu", "r²SCAN": 14.0, "HSE06": 15.2, "PBEsol": 14.4}, {"member": "an interstitial Ga", "note": "The atom that moves most is F.", "r²SCAN": 10.3, "HSE06": 11.8, "PBEsol": 10.7}, {"member": "an interstitial H", "HSE06": 0.9, "PBEsol": 0.9}, {"member": "an interstitial In", "note": "The atom that moves most is F. In its lowest form the added In has taken a site of Ca, and the atom between the sites is the Ca that it ousted."}, {"member": "an interstitial K", "r²SCAN": 7.1, "HSE06": 9.2, "PBEsol": 8.0}, {"member": "an interstitial Li", "r²SCAN": 9.8, "HSE06": 8.0, "PBEsol": 10.1}, {"member": "an interstitial N", "r²SCAN": -0.6}, {"member": "an interstitial Na", "r²SCAN": 9.6, "HSE06": 10.9, "PBEsol": 9.7}]}]}